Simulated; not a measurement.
{"step": "Al(CH3CH(CH2)CH3)(EtCp)* → Al(CH3CH(CH2)CH3)* + (EtCp)*", "abbreviations": {"CH3CH(CH2)CH3": "isobutyl, C4H9", "EtCp": "ethylcyclopentadienyl, C7H9"}, "face": "CoAl(110)", "about": "Part of a network of reactions for the thermal atomic layer deposition of CoAl on itself. The slab was cut from the crystal at rev-vdW-DF2's lattice (a = 2.839 Å), and is 6.2 Å thick, with its lowest 50% of atoms held and Al and Co outermost. It's the face that NiAl and RhAl have lowest in rev-vdW-DF2, and its surface energy is 5% above that of CoAl's own lowest, (210), at the middle of the film's range of chemical potentials. In rev-vdW-DF2's tests of this slab with Cl, CO and an adatom, a finer k-mesh than the energies' moved an energy of adsorption by up to 0.02 eV (0.8%), a wider cell (where the site was the same) by 0.006 eV (0.3%), and more held layers by 0.04 eV (1.9%), where the percentages are of those energies' mean size. The clean slab has no moment in rev-vdW-DF2, but r²SCAN+rVV10 has a magnetic state that is 41 meV an atom lower, which isn't used.", "method": "Plane-wave PAW DFT in our DFT code. rev-vdW-DF2 made the structures and vibrations, from starts that learned potentials proposed, and r²SCAN+rVV10, optB88-vdW and RPBE are single points on those structures. optB88-vdW is close kin to rev-vdW-DF2, so their agreement shows little, and RPBE has no dispersion, so it binds large fragments too weakly. A star marks what is adsorbed. Each fragment is alone in its cell on a clean face, where a film that grows is crowded and rough. Energies are electronic, with no zero-point energy unless they say so. The slab is Al56Co56, with its lowest 56 atoms held, in a cell of 1.60 nm² by 25 Å, with a dipole correction. Its k-mesh is 2×2 shifted for structures and 2×2 shifted for energies, which are extrapolated from a Gaussian smearing of 0.2 eV. Each energy had a search for lower electronic states. rev-vdW-DF2's also tested for a magnet, and the other methods have spin only where it found one. Wavenumbers are with the slab held still, so by the reduced mass the stretch of a bond to one of its atoms is too low, by up to about half where that atom is much the lighter. Reactants and products are each at their lowest found, and apart, from runs that aren't among those timed here. Atoms count as bonded within 1.22 times the sum of their covalent radii plus 0.1 Å, and hollows of different stacking aren't told apart.", "search": "The learned potential PET-MAD began 32 scans, and refined the lowest, which it also tried at 24 other places. Another learned potential climbed from 32 copies of the lowest tops. DFT tried 3 of the lowest paths, and a lower one may exist. Moves between sites and conformers are taken to be faster than the step. One calculator jumped between all these structures, which is the likely cause of any warning on its trajectory's energy.", "known_errors": ["Against 15 barriers of small molecules on Ru, Rh, Ir and NiAl, derived from measurements (three are those of functionals that match molecular beams, one of them RPBE), the mean absolute error was 0.41 eV (46% of the mean size) in rev-vdW-DF2, 0.50 (55%) in r²SCAN+rVV10, 0.35 (39%) in optB88-vdW and 0.16 (18%) in RPBE. On average rev-vdW-DF2 put the 7 from the gas 0.56 eV (77%) too low, the 5 splittings on the surface 0.29 eV (31%) too low and the 3 recombinations 0.28 eV (22%) too high. In rev-vdW-DF2, 29 differences between them of over 0.2 eV (0.87 on average) were 58% off, and 86% had the right sign. So rev-vdW-DF2 missed our pass mark (0.2 eV and 25%, with differences under 50% off and 85% right in sign). RPBE met it. Trends between faces are barely tested. No measured case had a halogen, a precursor or a large ligand, or was on Mo or a silicide.", "In all 26 whole reactions that were checked against tabulated enthalpies (of metal halides, carbonyls and RuO₄), all four methods put the way from the gaseous precursor to the film too far uphill, by a mean 1.6 to 1.9 eV a molecule (47% to 57% of the mean size). Their spread doesn't show this error, and how it's shared among the steps is unknown.", "A random 162 steps were searched again on PET-MAD alone, about three times as hard and from another seed. In rev-vdW-DF2 its top was over 0.1 eV lower (about 14% of a typical barrier) in 24, and that much higher in 11. Only 10 of the lower ones were converged saddles that lead to the products, and those were at most 0.5 eV lower.", "As a test of the program alone, VASP made r²SCAN+rVV10 single points on the same structures for 1099 steps of smaller fragments without spin. Its barriers differed from our DFT code's by a mean 0.004 eV (0.6% of their mean size), and by at most 0.03."], "outcome": "The top is a saddle that was converged on DFT's forces, with a negative curvature along its mode. DFT relaxations from its two sides gave the structures before and after it. Those could stop at 0.05 eV/Å, so either may be a shelf and no true minimum.", "top_above_the_reactants_eV": {"rev-vdW-DF2": 0.46, "r²SCAN+rVV10": 0.51, "optB88-vdW": 0.44, "RPBE": 0.15, "range": "0.36 eV, 92% of their mean size (0.07 eV without RPBE)"}, "reaction_energy_eV": {"rev-vdW-DF2": 0.06, "r²SCAN+rVV10": 0.15, "optB88-vdW": 0.0, "RPBE": -0.23, "range": "0.38 eV, 345% of their mean size (0.15 eV without RPBE)", "signs": "differ, but only by RPBE's"}, "rates": {"about": "By transition-state theory, at kT/h over the highest in free energy of the top and the two sides, with no tunnelling, diffusion or count of equivalent paths. Where two fragments meet, a constant is per site, and is to be multiplied by both coverages. The adsorbate's atoms vibrate harmonically on a rigid slab, with imaginary modes and those under 50 cm⁻¹ raised to that, which understates the entropy of what is loosely bound.", "°C": [200, 300, 400], "forward": {"rev-vdW-DF2_zero_point_change_to_the_top_eV": -0.01, "rev-vdW-DF2_prefactor_over_the_top_at_300_°C_per_s": "1.3e+13", "log10_rate_constant_per_s": {"rev-vdW-DF2": [8.2, 9.1, 9.8], "r²SCAN+rVV10": [7.7, 8.7, 9.4], "optB88-vdW": [8.5, 9.3, 9.9], "RPBE": [11.6, 11.9, 12.1], "range": [3.9, 3.2, 2.7], "range_without_RPBE": [0.8, 0.6, 0.5]}}, "backward": {"rev-vdW-DF2_zero_point_change_to_the_top_eV": -0.01, "rev-vdW-DF2_prefactor_over_the_top_at_300_°C_per_s": "8.0e+11", "log10_rate_constant_per_s": {"rev-vdW-DF2": [7.7, 8.4, 8.9], "r²SCAN+rVV10": [8.2, 8.8, 9.3], "optB88-vdW": [7.3, 8.1, 8.7], "RPBE": [7.9, 8.6, 9.1], "range": [0.9, 0.7, 0.6], "range_without_RPBE": [0.9, 0.7, 0.6]}}}, "in_rev-vdW-DF2": {"apart": {"Al(CH3CH(CH2)CH3)(EtCp)*": "Al to 2 Al and 2 Co; C to 1 Co (×2); C to 1 Al and 1 Co (×2); C to 1 Al", "Al(CH3CH(CH2)CH3)*": "Al to 2 Al and 2 Co", "(EtCp)*": "C to 1 Co (×2); C to 1 Al and 1 Co"}, "along_the_path": {"before": {"eV_against_the_top_on_the_structures_mesh": -0.46, "parting_Al1–C29_Å": 2.24, "bonded": "Al to 2 Al and 2 Co; C to 1 Co (×2); C to 1 Al and 1 Co (×2); C to 1 Al"}, "top": {"eV_against_the_top_on_the_structures_mesh": 0.0, "parting_Al1–C29_Å": 3.09, "bonded": "Al to 2 Al and 2 Co; C to 1 Co (×2); C to 1 Al and 1 Co (×2); C to 1 Al"}, "after": {"eV_against_the_top_on_the_structures_mesh": -0.35, "parting_Al1–C29_Å": 3.53, "bonded": "Al to 2 Al and 2 Co; C to 1 Co (×2); C to 1 Al; C to 1 Al and 1 Co (×2)"}}, "at_the_top": {"bonds_to_the_slab_Å": {"Al1–Co(s)": [2.34, 2.39], "Al1–Al(s)": [2.67, 2.78], "C22–Co(s)": [2.04], "C23–Co(s)": [2.23], "C23–Al(s)": [2.28], "C25–Co(s)": [2.1], "C25–Al(s)": [2.48], "C27–Co(s)": [2.09], "C29–Al(s)": [2.36]}, "own_bonds_Å": {"Al1–C2": 1.98, "C2–C5": 1.54, "C5–C7": 1.53, "C5–C11": 1.53, "C15–C19": 1.53, "C19–C22": 1.51, "C22–C23": 1.45, "C23–C25": 1.5, "C25–C27": 1.45, "C22–C29": 1.44, "C27–C29": 1.48}, "bader_charge_e": -0.07, "bader_charges_e": {"Al1": 1.58, "C2": -0.69, "C5": 0.09, "C7": 0.01, "C11": 0.03, "C15": 0.03, "C19": 0.07, "C22": -0.09, "C23": -0.37, "C25": -0.23, "C27": -0.16, "C29": -0.32}, "work_function_eV": {"clean": 5.01, "with_it": 4.3}, "d_band_centre_of_the_bonded_atoms_when_clean_eV": -0.72, "moment_of_the_cell_μB": 1.31, "largest_move_of_a_slab_atom_Å": 0.29, "wavenumbers_cm-1": "79i 17 47 57 74 87 92 108 128 144 158 169 200 208 215 245 249 277 286 346 360 374 391 420 547 573 617 630 645 701 744 772 800 804 811 880 889 902 926 929 936 941 948 985 1014 1027 1033 1042 1136 1139 1154 1180 1186 1228 1246 1278 1296 1304 1307 1323 1345 1353 1363 1380 1384 1418 1433 1438 1441 1448 1450 1454 2868 2892 2911 2928 2929 2935 2939 2960 2971 2989 2994 3002 3008 3015 3032 3035 3044 3069", "structure_Å": "Al1 0.00 0.00 1.71; C2 -0.10 0.34 3.66; H3 -1.18 0.46 3.86; H4 0.22 -0.53 4.27; C5 0.66 1.60 4.12; H6 0.41 2.43 3.43; C7 2.17 1.39 4.05; H8 2.50 1.15 3.02; H9 2.48 0.56 4.71; H10 2.72 2.29 4.36; C11 0.23 2.03 5.52; H12 -0.85 2.24 5.57; H13 0.46 1.23 6.25; H14 0.77 2.94 5.84; C15 4.26 -2.13 4.48; H16 3.24 -1.90 4.81; H17 4.96 -1.54 5.10; H18 4.46 -3.19 4.66; C19 4.45 -1.79 2.99; H20 4.30 -0.70 2.83; H21 5.48 -2.00 2.68; C22 3.48 -2.56 2.13; C23 3.59 -3.98 1.86; H24 4.46 -4.54 2.21; C25 2.22 -4.59 1.84; H26 2.05 -5.56 2.32; C27 1.28 -3.50 1.95; H28 0.32 -3.60 2.46; C29 2.07 -2.26 2.08; H30 1.71 -1.39 2.63; Al(s) 1.26 -1.72 -0.07; Al(s) -1.07 1.59 -0.14; Co(s) -1.04 -0.91 -0.17; Co(s) 1.27 0.73 -0.18; Co(s) 3.62 -2.62 0.09; Al(s) 3.65 -5.10 -0.12; Co(s) 1.31 -4.22 -0.01"}}, "notes": ["Whatever has over nine atoms other than H is in a wider cell than the rest. Each energy is taken against its own cell's clean slab."], "doubts": ["Some of these results are doubtful; see the notes after them."], "notes_on_the_results": {"doubts": ["Al(CH3CH(CH2)CH3)(EtCp)* had the program's warning on its electronic state: unconfirmed nonmagnetic state.", "Al(CH3CH(CH2)CH3)(EtCp)* has a ring that lies on the slab, and holds its Al by only one carbon, so it's well on the way to splitting.", "The top has a moment, but r²SCAN+rVV10 would make the whole slab a magnet. So that method ran without spin, and its energy includes rev-vdW-DF2's change with spin, of -0.02 eV."]}, "run_times": ["a search for a fragment's poses with the learned potential PET-MAD (142 atoms): 1,389 s on 16 vCPUs (AMD EPYC).", "a search for a step's saddles with the learned potential PET-MAD (142 atoms): 2,651 s on 16 vCPUs (Intel Xeon).", "rev-vdW-DF2 search for a saddle and its ends in our DFT code, with the learned potential PET-MAD choosing the steps (142 atoms): 3,814 s on 16 vCPUs (Intel Xeon).", "rev-vdW-DF2 relaxation of a slab in our DFT code (112 atoms): 90 s on 16 vCPUs (AMD EPYC).", "rev-vdW-DF2 single point on a slab in our DFT code, with a search for lower electronic states, 4 runs (112 to 142 atoms): 39 to 1,144 s each on 16 vCPUs (AMD EPYC).", "r²SCAN+rVV10 single point on a slab in our DFT code, with a search for lower electronic states, 2 runs (112 to 142 atoms): 156 to 229 s each on 16 vCPUs (AMD EPYC).", "optB88-vdW single point on a slab in our DFT code, with a search for lower electronic states, 2 runs (112 to 142 atoms): 59 to 9,338 s each on 16 vCPUs (AMD EPYC, Intel Xeon).", "RPBE single point on a slab in our DFT code, with a search for lower electronic states, 2 runs (112 to 142 atoms): 37 to 3,508 s each on 16 vCPUs (AMD EPYC).", "searches for saddles and their ends with a learned potential, and not DFT (142 atoms): 29 s on one shared H100.", "rev-vdW-DF2 force constants of an adsorbate by finite differences in our DFT code, 5 runs (142 atoms): 817 to 996 s each on 16 vCPUs (AMD EPYC)."]}